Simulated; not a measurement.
{"material": "amorphous SiO₂/largely crystalline HfO₂ with an oxide layer of 75% Pb and 25% Ta", "family": "dipole layers between amorphous silica and largely crystalline hafnia", "design": {"dopant": "Pb", "codopant": "Ta", "share": 25}, "added_cations_1e14_per_cm2": {"Pb": 5.44, "Ta": 1.81}, "method": "Learned potentials made this structure. NEP89 quenched the two films, and PET-MAD relaxed them, and then, with every mass set to 25 u, melted the middle of the stack at 5000 K, held it at 3200 K for 4.5 ps, cooled it to 1400 K in 9 ps and then to 100 K, and relaxed it. r²SCAN at 500 eV (PAW, Γ point, dipole correction) then relaxed it for up to 12 steps, towards 0.12 eV/Å. Atoms tagged 0 stayed where the potentials put them, and those tagged 2 moved as one body. The undoped stacks' and crystalline oxides' values were calculated beforehand in the DFT code, with the same PAW files. A threshold shift is the vacuum step of a blank, which is the same stack with a layer of HfO₂, less this stack's.", "check_against_measurements": "This method missed its check: for six elements, differences between mean shifts were 0.32 V off, where 0.25 was allowed and predicting no change gives 0.44. That supports a large change's direction, and not its size. The other quantities are unchecked. No measured shift was compared for Pb.", "limits": "There is no silicon channel, gate metal or fixed charge, and the layer was put at the interface by hand. The potentials have no explicit long-range electrostatics. PET-MAD's energies favour large dipoles more than r²SCAN's do, so it probably exaggerates differences between layers. The slab's free faces can set its gap. The melt's height is fixed by an assumed volume for each oxide, which the added thickness mostly repeats.", "note": "This is one small glass. Its step scatters from glass to glass by 0.6 to 1.2 V, depending on the layer, so only the mean of many is a prediction. A state's shares are as the DFT code divides it among the atoms, and another division would give other shares.", "zero_of_the_shifts": "The blank only adds HfO₂ to HfO₂, which should shift nothing, yet its vacuum step lies 0.26 ± 0.05 V from that of the stack with no layer, for an unknown cause. So the zero of these shifts is unsure by about that much, and those from the blank were mostly more negative than the measured ones.", "threshold_shift_of_all_cells_V": {"mean": -0.718, "standard_error": 0.073, "cells": 128, "mean_from_the_stack_with_no_layer": -0.453}, "r2SCAN": {"vacuum_step_hafnia_less_silica_eV": -0.846, "slab_gap_eV": 3.908, "highest_filled_state_shares": {"O": 0.91, "Si": 0.0, "Hf": 0.04, "Ta": 0.0, "Pb": 0.04}, "lowest_empty_state_shares": {"O": 0.44, "Si": 0.01, "Hf": 0.13, "Ta": 0.03, "Pb": 0.39}, "threshold_shift_V": -0.829, "largest_force_left_eV_per_angstrom": 0.548, "dopants": {"Pb": {"effective_coordination_number": 3.52, "oxygen_bond_angstrom": 2.338, "share_of_its_oxygens_on_Si": 0.18, "share_of_its_oxygens_on_Hf": 0.71}, "Ta": {"effective_coordination_number": 4.67, "oxygen_bond_angstrom": 1.919, "share_of_its_oxygens_on_Si": 0.3, "share_of_its_oxygens_on_Hf": 0.5}}, "Si_O_Si_bridges": 45, "oxygens_on_one_Si": 6, "O_O_bonds": 0}, "structure_from_the_learned_potentials": {"cell_angstrom": [10.5, 10.5, 30.0], "elements": "O O O Si O O O Si Si Si O O O O Si O O O O O O O O O O Si Si O O O Si Si O Si O O Si O O O Si Si Si O Si O O Si O O O O O O O O Si O Si O O Si Si O Si O Si Si O Si O O O Hf O O Hf O O Hf O O O Hf O O Hf Hf Hf O O Hf Hf O O O Hf Hf O O O O O O O Hf O Hf Hf Hf O O O O O O O Hf O O Hf O O Hf O Hf O O O Hf Hf O Hf O O O O O O O O Hf Hf O O O O Ta O O O Pb Ta O Pb Pb Pb O O Pb O O Pb", "tags": "1001110110101101100000101001101011100010000010100111001000101100001101112212211111121222211122112122221221111212122211112211211111112121122221211111111111111111111", "positions_angstrom": [[0.914, 0.618, 13.512], [8.244, 7.063, 5.328], [1.873, 1.411, 7.147], [7.22, 0.72, 13.375], [4.96, 5.749, 10.493], [2.311, 6.06, 10.275], [1.326, 9.439, 7.416], [6.538, 5.938, 10.8], [9.825, 2.822, 9.744], [7.905, 9.722, 8.624], [9.992, 0.483, 15.73], [9.821, 8.393, 6.606], [0.249, 5.984, 13.797], [1.618, 3.746, 12.887], [4.308, 3.884, 6.537], [2.941, 9.802, 12.656], [5.79, 3.016, 10.166], [9.495, 9.501, 8.953], [7.973, 9.884, 5.413], [5.726, 4.216, 5.813], [7.394, 2.097, 5.68], [3.8, 10.243, 7.642], [2.725, 1.637, 11.871], [7.485, 3.846, 7.73], [7.356, 5.91, 9.418], [7.238, 3.66, 6.117], [0.405, 1.994, 6.897], [0.647, 2.706, 10.653], [7.084, 4.614, 11.662], [1.698, 5.361, 7.883], [6.413, 9.074, 11.277], [2.68, 9.256, 8.264], [3.207, 3.763, 10.631], [3.414, 9.218, 11.223], [8.852, 0.73, 13.331], [7.784, 0.582, 7.743], [1.443, 4.853, 6.353], [3.001, 4.612, 5.842], [6.729, 2.042, 12.483], [8.394, 4.509, 5.338], [8.338, 4.94, 8.588], [3.43, 1.327, 7.537], [1.965, 6.646, 8.822], [0.536, 7.417, 8.879], [10.102, 1.171, 14.239], [4.382, 4.26, 8.14], [9.504, 4.388, 9.538], [0.031, 8.687, 8.009], [7.431, 8.528, 7.585], [2.519, 9.553, 9.894], [4.942, 9.603, 10.898], [10.112, 2.761, 14.458], [0.649, 3.451, 6.26], [0.347, 5.81, 5.549], [7.235, 9.695, 10.047], [4.195, 2.248, 6.45], [9.213, 5.822, 5.864], [9.158, 5.789, 7.491], [7.048, 2.998, 11.193], [9.852, 1.128, 6.016], [3.532, 7.68, 11.627], [2.002, 3.02, 11.493], [8.248, 0.815, 6.189], [3.086, 7.684, 8.204], [8.273, 8.459, 6.17], [10.147, 2.132, 8.292], [3.574, 6.101, 11.306], [4.334, 3.328, 9.503], [3.798, 1.894, 9.009], [2.51, 0.761, 13.223], [2.503, 7.609, 18.579], [6.678, 7.447, 11.459], [9.198, 1.05, 22.396], [5.275, 9.886, 23.097], [10.006, 4.701, 16.081], [4.001, 2.744, 24.294], [5.474, 6.207, 22.784], [0.751, 2.43, 20.74], [9.571, 7.965, 21.996], [4.218, 4.306, 19.958], [2.149, 4.561, 19.308], [5.243, 5.507, 15.386], [1.118, 0.89, 18.013], [2.894, 7.769, 24.041], [6.852, 9.79, 12.653], [1.106, 4.42, 22.601], [5.368, 2.674, 22.754], [7.828, 1.007, 23.932], [0.437, 6.416, 22.584], [2.713, 10.0, 16.599], [5.754, 9.447, 20.862], [0.245, 4.286, 19.926], [2.654, 4.422, 23.904], [3.455, 9.724, 24.489], [8.846, 3.673, 21.932], [7.17, 6.928, 21.697], [0.036, 2.618, 22.861], [1.809, 0.876, 19.806], [6.074, 8.155, 23.586], [6.923, 5.994, 24.281], [3.86, 4.327, 22.258], [6.389, 4.392, 22.377], [3.17, 7.186, 16.289], [8.788, 9.528, 23.894], [1.2, 8.364, 23.131], [10.462, 7.822, 19.757], [10.013, 5.892, 20.748], [5.233, 0.724, 19.783], [7.426, 3.312, 20.179], [8.049, 7.628, 23.456], [0.218, 6.106, 18.268], [9.197, 2.677, 24.414], [8.63, 8.711, 19.779], [1.523, 2.752, 24.466], [1.625, 6.178, 24.345], [1.178, 0.761, 22.926], [5.159, 0.007, 17.855], [6.907, 7.909, 19.995], [0.867, 8.663, 15.214], [7.506, 4.956, 16.677], [10.286, 9.857, 22.332], [3.928, 7.797, 22.382], [0.599, 9.764, 20.478], [3.999, 8.693, 17.484], [6.212, 0.064, 24.672], [5.872, 5.967, 17.3], [4.122, 5.106, 17.984], [5.396, 2.713, 20.713], [4.623, 6.12, 20.721], [3.467, 7.85, 20.379], [9.028, 6.303, 16.956], [10.445, 8.693, 17.851], [7.96, 4.32, 23.779], [6.684, 0.72, 14.877], [6.491, 0.945, 22.367], [1.644, 7.173, 20.934], [6.232, 4.549, 19.174], [6.722, 2.759, 24.262], [9.353, 6.053, 23.792], [3.878, 0.947, 22.418], [4.079, 6.035, 24.303], [2.267, 5.827, 17.5], [2.754, 1.143, 24.065], [9.088, 3.664, 18.981], [5.111, 7.719, 18.886], [3.284, 1.385, 14.46], [3.694, 5.501, 12.797], [0.721, 4.412, 14.537], [7.538, 6.922, 18.243], [3.524, 1.941, 19.39], [3.34, 9.855, 19.804], [8.573, 2.98, 16.781], [0.764, 9.808, 16.636], [2.16, 4.614, 15.75], [3.581, 1.594, 16.719], [4.391, 7.374, 14.4], [4.609, 3.878, 14.032], [7.068, 1.571, 19.32], [8.419, 2.38, 10.51], [9.869, 8.031, 13.725], [5.635, 8.044, 16.393], [8.697, 7.625, 15.583], [7.266, 9.69, 16.558]]}, "structure_after_r2SCAN": {"cell_angstrom": [10.5, 10.5, 30.0], "elements": "O O O Si O O O Si Si Si O O O O Si O O O O O O O O O O Si Si O O O Si Si O Si O O Si O O O Si Si Si O Si O O Si O O O O O O O O Si O Si O O Si Si O Si O Si Si O Si O O O Hf O O Hf O O Hf O O O Hf O O Hf Hf Hf O O Hf Hf O O O Hf Hf O O O O O O O Hf O Hf Hf Hf O O O O O O O Hf O O Hf O O Hf O Hf O O O Hf Hf O Hf O O O O O O O O Hf Hf O O O O Ta O O O Pb Ta O Pb Pb Pb O O Pb O O Pb", "tags": "1001110110101101100000101001101011100010000010100111001000101100001101112212211111121222211122112122221221111212122211112211211111112121122221211111111111111111111", "positions_angstrom": [[0.462, 0.71, 12.885], [8.244, 7.063, 5.328], [1.873, 1.411, 7.147], [6.939, 0.802, 13.369], [4.961, 5.803, 10.384], [2.298, 6.019, 10.262], [1.326, 9.439, 7.416], [6.525, 5.994, 10.752], [9.855, 2.828, 9.751], [7.905, 9.722, 8.624], [10.269, 0.844, 15.524], [9.821, 8.393, 6.606], [0.321, 6.043, 13.874], [1.747, 3.915, 12.758], [4.308, 3.884, 6.537], [2.717, 9.801, 12.604], [5.867, 3.044, 10.062], [9.495, 9.501, 8.953], [7.973, 9.884, 5.413], [5.726, 4.216, 5.813], [7.394, 2.097, 5.68], [3.8, 10.243, 7.642], [2.727, 1.672, 11.977], [7.485, 3.846, 7.73], [7.383, 5.953, 9.395], [7.238, 3.66, 6.117], [0.405, 1.994, 6.897], [0.722, 2.742, 10.594], [7.067, 4.67, 11.615], [1.698, 5.361, 7.883], [6.338, 9.141, 11.25], [2.68, 9.256, 8.264], [3.304, 3.752, 10.629], [3.334, 9.294, 11.204], [8.529, 0.817, 13.631], [7.784, 0.582, 7.743], [1.443, 4.853, 6.353], [3.001, 4.612, 5.842], [6.607, 2.115, 12.422], [8.394, 4.509, 5.338], [8.338, 4.94, 8.588], [3.43, 1.327, 7.537], [1.965, 6.646, 8.822], [0.536, 7.417, 8.879], [9.987, 1.373, 13.997], [4.382, 4.26, 8.14], [9.505, 4.388, 9.533], [0.031, 8.687, 8.009], [7.431, 8.528, 7.585], [2.465, 9.613, 9.86], [4.866, 9.724, 10.933], [10.011, 2.986, 13.975], [0.649, 3.451, 6.26], [0.347, 5.81, 5.549], [7.173, 9.733, 10.016], [4.195, 2.248, 6.45], [9.213, 5.822, 5.864], [9.158, 5.789, 7.491], [7.054, 3.051, 11.17], [9.852, 1.128, 6.016], [3.506, 7.74, 11.489], [2.069, 3.045, 11.449], [8.248, 0.815, 6.189], [3.086, 7.684, 8.204], [8.273, 8.459, 6.17], [10.147, 2.132, 8.292], [3.598, 6.157, 11.236], [4.38, 3.318, 9.481], [3.798, 1.894, 9.009], [2.093, 0.71, 13.123], [2.99, 7.676, 18.284], [6.61, 7.51, 11.408], [9.571, 1.261, 22.076], [5.648, 10.097, 22.777], [10.39, 4.463, 16.159], [4.374, 2.955, 23.974], [5.847, 6.418, 22.464], [1.132, 2.63, 20.411], [9.919, 8.2, 21.662], [4.565, 4.485, 19.626], [2.49, 4.745, 18.983], [5.538, 5.648, 15.052], [1.699, 1.308, 17.586], [3.267, 7.98, 23.721], [6.777, 9.849, 12.622], [1.479, 4.631, 22.281], [5.741, 2.885, 22.434], [8.201, 1.218, 23.612], [0.81, 6.627, 22.264], [3.245, 10.13, 16.361], [6.188, 9.625, 20.568], [0.599, 4.474, 19.621], [3.027, 4.634, 23.584], [3.828, 9.935, 24.169], [9.231, 3.891, 21.606], [7.544, 7.126, 21.371], [0.409, 2.829, 22.541], [2.2, 1.1, 19.44], [6.446, 8.366, 23.266], [7.296, 6.205, 23.962], [4.233, 4.538, 21.938], [6.762, 4.603, 22.057], [3.483, 7.33, 15.923], [9.161, 9.739, 23.574], [1.573, 8.576, 22.811], [10.945, 8.117, 19.332], [10.452, 6.108, 20.416], [5.639, 0.892, 19.518], [7.77, 3.533, 19.917], [8.422, 7.84, 23.136], [0.602, 6.408, 17.9], [9.57, 2.888, 24.094], [9.061, 8.839, 19.267], [1.896, 2.964, 24.146], [1.998, 6.389, 24.025], [1.551, 0.972, 22.606], [5.648, 0.064, 17.662], [7.34, 8.062, 19.65], [1.144, 9.058, 14.746], [7.786, 4.966, 16.299], [10.658, 10.068, 22.013], [4.301, 8.008, 22.063], [0.947, 10.06, 20.141], [4.406, 8.749, 17.17], [6.585, 0.275, 24.352], [6.239, 6.029, 16.988], [4.462, 5.23, 17.627], [5.756, 2.91, 20.41], [4.996, 6.291, 20.402], [3.882, 8.051, 20.081], [9.348, 6.231, 16.743], [11.218, 9.172, 17.546], [8.333, 4.531, 23.459], [6.19, 0.788, 14.773], [6.864, 1.156, 22.048], [2.018, 7.47, 20.607], [6.554, 4.69, 18.839], [7.095, 2.97, 23.942], [9.726, 6.264, 23.472], [4.251, 1.158, 22.098], [4.452, 6.246, 23.983], [2.616, 5.974, 17.161], [3.126, 1.354, 23.745], [9.399, 3.92, 18.691], [5.545, 7.902, 18.613], [2.284, 1.204, 14.636], [3.816, 5.638, 12.737], [0.832, 4.429, 14.424], [7.898, 6.891, 17.996], [3.958, 2.126, 19.005], [3.71, 10.063, 19.558], [8.718, 2.931, 16.676], [1.294, 10.225, 16.147], [2.48, 4.66, 15.446], [3.966, 1.741, 16.481], [4.786, 7.542, 14.091], [4.43, 4.028, 14.102], [7.476, 1.779, 19.05], [8.458, 2.409, 10.564], [10.031, 8.136, 13.529], [6.04, 8.096, 16.107], [9.123, 7.637, 15.472], [7.483, 9.898, 16.267]]}, "run_times": ["melt and quench of 2 cells with the learned potential PET-MAD, 64 runs (163 atoms): 2,686 to 6,185 s each on 4 vCPUs (AMD EPYC).", "r²SCAN relaxation, 128 runs (163 atoms): 104 to 767 s each on 16 vCPUs (AMD EPYC, Intel Xeon).", "HSE06 single point, 4 runs (163 atoms): 394 to 766 s each on 16 vCPUs (AMD EPYC, Intel Xeon)."]}